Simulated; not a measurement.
{"formula": "Y2MnTe4", "space_group": "Fd-3m", "property": "a calculation that gave no result", "of": {"calculation": "the electrons' response", "settings": {"functional": "hse06"}}, "method": {"name": "the electrons' response in HSE06, for the crystal as relaxed in r²SCAN+rVV10", "program": "dft"}, "notes": ["The remaining notes are on the crystal's structure and ground state.", "Without a U, the gap in r²SCAN+rVV10 of a compound with moments on an open d shell can be several times too narrow.", "With spin–orbit coupling a gap in r²SCAN+rVV10 is usually too narrow, so it needn't be nearer the real one than the gap without.", "r²SCAN+rVV10 can choose the wrong magnetic order, or give one to a crystal that really has none."], "caution": "The crystal's structure or ground state is in some doubt; see the notes after the results.", "structure": {"origin_choice": 2, "cell": {"a": 12.391}, "sites": [["Y", "16c", 0, 0, 0], ["Mn", "8b", 0.375, 0.375, 0.375], ["Te", "32e", 0.2476, 0.2476, 0.2476]], "relaxed_in": "r²SCAN+rVV10", "starting_structure": "a calculated one from the Alexandria database"}, "ground_state": {"method": "r²SCAN+rVV10", "program": "dft", "energy_above_hull_meV_per_atom": 28, "magnetic_order": "antiferromagnetic"}, "notes_on_the_results": {"notes": ["It was stopped before it finished.", "The remaining notes are on the crystal's structure and ground state.", "The ground state's band edges weren't searched for again with spin–orbit coupling, so its gap with that may be too wide."]}, "run_times": {"this_calculation": ["HSE06 single point (28 atoms, 8 k-points, spin-polarised): 3.2 min on 16 vCPUs (Intel Xeon).", "HSE06 DFPT permittivity and Born charges with their ground state, unfinished (28 atoms, 8 k-points, spin-polarised): 10 h on 32 vCPUs (Intel Xeon).", "Together these used 321 vCPU-hours."]}}